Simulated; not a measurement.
{"formula": "ZnTe", "space_group": "P6_3mc", "property": "large polarons", "method": {"name": "r²SCAN+rVV10, by Fröhlich's model and Feynman's solution of it, from the band masses, the Born charges and the vibrations at Γ, with the response to a field in r²SCAN", "program": "dft", "known_error": "In our tests on six simple semiconductors and halides, the electrons' coupling lay within 20% of the value that follows from measurements in five (listed by Devreese, arXiv:cond-mat/0004497) and was half of it in CuCl (whose measured phonon we took from memory), and holes, edges of d or f bands and compounds of Pb, Bi or Po weren't tested."}, "notes": ["Spin–orbit coupling is left out. Where an edge is made of the levels of Te, other than s levels, it can change that carrier's mass severalfold, and the other values change with the mass.", "Masses are in electron masses, at the polar phonons' energy from each band edge, and α is the Fröhlich coupling. The model leaves out short-range forces, which can trap a carrier whatever its α.", "The remaining notes are on the crystal's structure and ground state.", "A crystal with this formula and space group has been made, but this one began from another, predicted structure, and needn't have the same arrangement of atoms.", "The gap in r²SCAN+rVV10 is typically 20 to 30% too narrow, by our tests.", "With spin–orbit coupling a gap in r²SCAN+rVV10 is usually too narrow, so it needn't be nearer the real one than the gap without."], "structure": {"cell": {"a": 4.297, "c": 28.127}, "sites": [["Zn", "2a", 0, 0, 0], ["Zn", "2b", "1/3", "2/3", 0.1248], ["Zn", "2b", "1/3", "2/3", 0.3752], ["Zn", "2b", "1/3", "2/3", 0.7499], ["Te", "2a", 0, 0, 0.0936], ["Te", "2b", "1/3", "2/3", 0.2184], ["Te", "2b", "1/3", "2/3", 0.4687], ["Te", "2b", "1/3", "2/3", 0.8438]], "relaxed_in": "r²SCAN+rVV10", "starting_structure": "a guess, made by putting other elements into another crystal's structure, and relaxing or resizing it with learned potentials"}, "values": {"electron_frohlich_coupling": 0.238, "electron_polaron_binding_meV": 6.1, "electron_polaron_mass_m_e": 0.12, "hole_frohlich_coupling": 0.497, "hole_polaron_binding_meV": 13, "hole_polaron_mass_m_e": 0.78, "mean_longitudinal_polar_phonon_meV": 26}, "ground_state": {"method": "r²SCAN+rVV10", "program": "dft", "energy_above_hull_meV_per_atom": 0, "magnetic_order": "none"}, "notes_on_the_results": {"notes": ["ε∞ is 7.78 and ε₀ is 10.2, and 1/ε∞ − 1/ε₀, as a mean over directions, is 0.0306. The longitudinal polar modes that screen most lie at about 26 meV.", "Electrons, at Γ: the conductivity mass is 0.12, and α uses ⟨√m⟩² = 0.11. Summed over the polar modes, α is 0.24, and with a mean phonon of 26 meV the length √(ħ/2mω) is 36.1 Å. The polaron is bound by 6.1 meV, and its mass is 0.12.", "Holes, at Γ: the conductivity mass is 0.71, and α uses ⟨√m⟩² = 0.50, over 3 bands. Summed over the polar modes, α is 0.50, and with a mean phonon of 26 meV the length √(ħ/2mω) is 17.3 Å. The polaron is bound by 12.9 meV, and its mass is 0.78. By direction and band, the masses run from about 0.074 to 1.1 or more, so one mass stands for them only roughly.", "Each band within 0.12 eV of an edge is calculated out to 0.4 Å⁻¹ from it, and interpolated smoothly between the calculated directions. The conductivity mass is from the carriers' mean squared speed in those bands, by Boltzmann's weights. Their kT is set to two fifths of the phonons' energy, so that a parabolic band's current would be carried at that energy.", "For the coupling and the range of masses, a band is taken as a parabola in each direction, which understates α and the polaron's mass where it flattens further out. Where it doesn't reach the phonons' energy, the parabola is fitted where it comes nearest to that, and is rough. In the coupling, a split-off band counts by its Boltzmann factor at 300 K, or is left out if it's over 0.04 eV away and flat in some direction. A polaron's mass is the conductivity mass times the factor that Feynman's whole solution gives for the ellipsoid that best fits its band."]}, "run_times": {"this_property": ["r²SCAN+rVV10 finite-difference Γ-point phonons with their ground state (16 atoms, 49 k-points): 76 s on 16 vCPUs (AMD EPYC).", "r²SCAN DFPT permittivity and Born charges with their ground state (16 atoms, 49 k-points, 200-point k-mesh for the density and further k-points of its own for the field's response): 2.0 min on 16 vCPUs (AMD EPYC).", "r²SCAN+rVV10 single point with band energies (16 atoms, 27 k-points, bands at 42 k-points): 11 s on 16 vCPUs (AMD EPYC).", "Together these used 55 vCPU-minutes."]}}